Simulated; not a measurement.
{"formula": "Ba4SrMg", "space_group": "P4/mmm", "property": "orbital make-up of the electronic states", "method": {"name": "r²SCAN, with Löwdin's projections of the states", "program": "our DFT code", "known_error": "In our tests on 61 crystals, our DFT code and VASP agreed within 0.05 eV on a centre and 1 point on a share nine times in ten, but another choice of orbitals often changes a share by 10 to 60% of itself, and typically moves a centre by 0.1 eV, or by 0.3 for an early metal's d and 0.7 for a metal's p."}, "notes": ["Our DFT code projects the states on free atoms' orbitals, made orthogonal by Löwdin's method, and our own script averages over energy, so counts and shares are approximate."], "caution": "Some of these results are doubtful; see the notes after them.", "values": {"filled_shells": null, "shares_at_the_fermi_level_percent": null}, "structure": {"cell": {"a": 4.354, "c": 18.267}, "sites": [["Ba", "2g", 0, 0, 0.3824], ["Ba", "2h", 0.5, 0.5, 0.1843], ["Sr", "1a", 0, 0, 0], ["Mg", "1d", 0.5, 0.5, 0.5]], "relaxed_in": "r²SCAN", "starting_structure": "a calculated one from the Alexandria database"}, "ground_state": {"method": "r²SCAN", "program": "our DFT code", "energy_above_hull_meV_per_atom": 26, "magnetic_order": "ferromagnetic"}, "notes_on_the_results": {"notes": ["A run for this analysis departs from the ground state's: a moment differs by 0.34 μB. So one of the two isn't converged, or they are in different states. For that reason its figures, which follow, don't count as the crystal's values. Filled states per atom, of the shells that this analysis covers, with their centre, and in brackets their mean energies around the 10% and the 90% mark: Ba 5p, 6.0 electrons at −14.68 eV (−14.96 to −14.39). Energies are from the Fermi level, and states are counted down to −17 eV. A shell may have gaps between its marks, and a little weight in a distant band can pull either one far out.", "A run for this analysis departs from the ground state's: a moment differs by 0.34 μB. So one of the two isn't converged, or they are in different states. For that reason its figures, which follow, don't count as the crystal's values. States at the Fermi level, per eV and per atom of each element: Ba 5d 0.966 and Sr 4d 0.696. So the states there are 66% Ba 5d, 12% Sr 4d and 22% in other orbitals. The d shells of Ba and Sr are wide enough to take in part of their neighbours' states, so their shares can be too high. All the states, of both spins, per eV and atom: 0.971 at the Fermi level. Below it they average 1.157 over 0.3 eV and 0.927 over 1.5 eV, and above it 1.554 and 1.725. Averaged over about 0.1 eV, the curve that gives those means has 1.488 at its own Fermi level, so the figures at the Fermi level depend much on how the states are smeared and sampled. Within 1.5 eV of the Fermi level, and averaged over about 0.1 eV, that density is highest (2.00) at +0.50 eV. It is lowest (0.37) at the lower end of that range.", "The remaining notes are on the crystal's structure and ground state.", "DFT often gives a metal weak moments that the real one lacks, so this one's may not be real."]}, "run_times": {"this_property": ["Our DFT code, r²SCAN single point with density of states, 8 runs (6 atoms, 900-point k-mesh for the density of states, spin-polarised): from 50 s (192 k-points) to 99 s (432 k-points) on 16 vCPUs (AMD EPYC), summing to 9.9 min.", "Of these, the runs added for the analysis of the shells (methods run: r²SCAN) used 80 vCPU-minutes.", "Of these, the runs added for the analysis of the Fermi level (methods run: r²SCAN) used 78 vCPU-minutes.", "A calculation may also rest on runs that weren't added for it."]}}